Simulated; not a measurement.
{"formula": "CoPd3Zn4", "space_group": "P4/mmm", "property": "relaxed structure and formation energy", "method": {"name": "r²SCAN", "program": "dft", "known_error": "On magnetic metals in our tests, it missed measured formation enthalpies by 0.08 eV per atom and volumes by 2% on average. Its competing phases and elements may have used any of our builds. Put on one zero, their energies agreed within 0.13 meV per atom in nine of ten, but about one magnetic run in fifty ended in another state."}, "notes": ["The hull is built from a list of measured and predicted phases of these elements, in the same method. Most of those were relaxed by a learned potential and then loosely by DFT, which in a few left the potential's cell as it was.", "In our tests the cohesive energies of 22 transition metals missed by 0.4 eV per atom on average, and a compound carries its elements' errors in proportion.", "The states at the Fermi level are averaged over about 0.1 eV.", "A label such as Pd1 counts that element's sites, in the structure's order.", "Our list of phases has no other structure of this formula, so none was compared.", "r²SCAN puts the magnetic metals Cr, Fe and Co too low in energy beside many of their compounds, so one that has been made can seem unstable, most of all where that element is among its competing phases. In our tests, the formation energies of CoSb, Co₂P, Zr₂Co, HfCo₂, FeGe, FeSi and Cr₃Si lay about 0.1 to 0.2 eV per atom above measured ones, but those of Pt's alloys with Cr or Fe (CrPt₃, FePt, FePt₃ and Fe₃Pt) lay about as far below.", "r²SCAN can give a metal moments that are too large, or that the real one lacks, and can choose the wrong order."], "values": {"formation_energy_eV_per_atom": -0.424, "energy_above_hull_meV_per_atom": 43, "cohesive_energy_eV_per_atom": 3.29, "band_gap_eV": 0.0, "states_at_fermi_level_per_eV_per_atom": 0.27, "unenhanced_sommerfeld_coefficient_mJ_per_K2_per_mol_of_atoms": 0.64, "density_g_per_cm3": 9.82, "volume_Å3_per_atom": 13.52, "magnetic_order": "antiferromagnetic", "kind_of_order_is_decided_in_this_method": true, "net_moment_μB_per_formula_unit": 0.0, "dimensions_of_bonding": 3, "is_polar": false, "nearest_neighbours_Å": {"Co–Zn": 2.54, "Pd–Zn": 2.63}, "neighbours": {"Co": "8 Zn at 2.54 Å and 4 Co at 2.88 Å", "Pd1": "8 Zn at 2.64 Å and 4 Pd at 2.88 Å [cuboctahedron]", "Pd2": "8 Zn at 2.63 Å and 4 Pd at 2.88 Å", "Zn1": "4 Co at 2.54 Å, 4 Pd at 2.63 Å and 4 Zn at 2.88 Å", "Zn2": "8 Pd (4 at 2.63 and 4 at 2.64 Å) and 4 Zn at 2.88 Å [cuboctahedron]"}, "shortest_distances_of_other_pairs_Å": {"Co–Pd": 3.18}, "lowest_mixture_of_other_formulas": [{"formula": "PdZn", "space_group": "P4/mmm", "share_of_atoms": 0.625, "formation_energy_eV_per_atom": -0.596, "structure_is_from": "the Materials Project"}, {"formula": "PdZn3", "space_group": "I4/mmm", "share_of_atoms": 0.25, "formation_energy_eV_per_atom": -0.376, "structure_is_from": "the Materials Project"}, {"formula": "Co", "share_of_atoms": 0.125}], "energy_above_that_mixture_meV_per_atom": 43}, "structure": {"cell": {"a": 2.879, "c": 13.052}, "sites": [["Co", "1a", 0, 0, 0], ["Pd", "1b", 0, 0, 0.5], ["Pd", "2g", 0, 0, 0.244], ["Zn", "2h", 0.5, 0.5, 0.1168], ["Zn", "2h", 0.5, 0.5, 0.3718]], "relaxed_in": "r²SCAN", "before_relaxation": {"source": "a calculated one from the Alexandria database", "space_group": "P4/mmm", "cell": {"a": 2.924, "c": 12.904}, "sites": [["Co", "1a", 0, 0, 0], ["Pd", "1b", 0, 0, 0.5], ["Pd", "2g", 0, 0, 0.2391], ["Zn", "2h", 0.5, 0.5, 0.1082], ["Zn", "2h", 0.5, 0.5, 0.3686]]}}, "notes_on_the_results": {"notes": ["DFT reaches this structure both by itself and after a learned potential has taken the relaxation's first steps. No distortion of lower symmetry was looked for, except any that an order of spins or orbitals brings, so the crystal may be unstable against one.", "The formation energy is relative to ferromagnetic fcc Co (lower in r²SCAN than its usual form), fcc Pd (ferromagnetic in r²SCAN, unlike the real metal; the moments lower that metal by about 10 meV per Pd atom) and hcp Zn."]}, "run_times": {"relaxation_and_ground_state": ["The learned potential PET-OMat, first guess at the structure, which DFT may not use (8 atoms): 8 s on 4 vCPUs (AMD EPYC).", "r²SCAN single point, 11 runs: from 9 s (8 atoms, 98 k-points, spin-polarised) to 39 s (8 atoms, 864 k-points, spin-polarised) on 4 vCPUs (AMD EPYC), summing to 3.7 min.", "r²SCAN single point, 9 runs (spin-polarised): from 10 s (16 atoms, 144 k-points, light settings) to 1.9 min (32 atoms, 288 k-points) on 16 vCPUs (AMD EPYC), summing to 5.2 min.", "r²SCAN relaxation, 7 runs (spin-polarised): from 9 s (8 atoms, 324 k-points, 2 steps) to 86 s (32 atoms, 288 k-points, 4 steps) on 16 vCPUs (AMD EPYC), summing to 3.5 min.", "r²SCAN single point with band energies (16 atoms, 576 k-points, bands at 126 k-points, spin-polarised): 47 s on 16 vCPUs (AMD EPYC).", "Together these used 2.8 vCPU-hours."]}}